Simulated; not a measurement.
{"formula": "Sc2ZrGaC", "space_group": "P4/mmm", "property": "orbital make-up of the electronic states", "method": {"name": "r²SCAN, with Löwdin's projections of the states", "program": "our DFT code", "known_error": "In our tests on 61 crystals, our DFT code and VASP agreed within 0.05 eV on a centre and 1 point on a share nine times in ten, but another choice of orbitals often changes a share by 10 to 60% of itself, and typically moves a centre by 0.1 eV, or by 0.3 for an early metal's d and 0.7 for a metal's p."}, "notes": ["Our DFT code projects the states on free atoms' orbitals, made orthogonal by Löwdin's method, and our own script averages over energy, so counts and shares are approximate.", "A shell's centre is the mean energy of the middle 80% of its filled states, over all its element's atoms, and its marks are the means around their 10% and 90% points. Its count includes its share of the bonds, so a formally empty shell has one too.", "Energies are from the Fermi level, and states are counted down to −17 eV. A shell may have gaps between its marks, so its centre is a mean and needn't be a level. Weight in a distant band can pull a mark far out, and the centre too.", "Densities of states are of both spins, and are converged to about 5%, except beside narrow peaks and in dips. Those at the Fermi level are averaged over about 0.1 eV, so beside a steep edge they take in its tail.", "The rest of the states lies in shells that aren't named, such as most elements' outer s, or in no orbital, as between the atoms. Most metals' empty p shells aren't projected on, so their neighbours' counts and shares take in part of that weight.", "The d shell of Sc is wide enough to take in part of the neighbours' states, so its weight in the filled states and at the Fermi level can be too high."], "structure": {"cell": {"a": 4.441, "c": 4.524}, "sites": [["Sc", "2e", 0, 0.5, 0.5], ["Zr", "1a", 0, 0, 0], ["Ga", "1c", 0.5, 0.5, 0], ["C", "1b", 0, 0, 0.5]], "relaxed_in": "r²SCAN", "starting_structure": "a calculated one from the Alexandria database"}, "values": {"filled_shells": {"Sc 3d": {"electrons_per_atom": 1.8, "centre_eV": -2.22, "lower_mark_eV": null, "upper_mark_eV": -0.5}, "Zr 4d": {"electrons_per_atom": 2.9, "centre_eV": -2.34, "lower_mark_eV": null, "upper_mark_eV": -0.5}, "Ga 4s": {"electrons_per_atom": 1.2, "centre_eV": -6.5, "lower_mark_eV": -7.0, "upper_mark_eV": -5.0}, "Ga 4p": {"electrons_per_atom": 2.8, "centre_eV": -1.9, "lower_mark_eV": -3.7, "upper_mark_eV": -1.3}, "C 2p": {"electrons_per_atom": 3.4, "centre_eV": -3.04, "lower_mark_eV": -4.4, "upper_mark_eV": -1.8}}, "states_at_the_fermi_level_per_eV_per_atom": 0.37, "mean_states_per_eV_per_atom_in_ranges_from_the_fermi_level": {"−1.5 to 0 eV": 0.5, "−0.3 to 0 eV": 0.34, "0 to 0.3 eV": 0.42, "0 to 1.5 eV": 0.69}, "shares_at_the_fermi_level_percent": {"Sc 3d": 51, "Zr 4d": 41, "C 2p": 3, "Ga 4p": 1, "the rest": 4}, "states_at_the_fermi_level_per_eV_per_atom_of_its_element": {"Sc 3d": 0.48, "Zr 4d": 0.76, "Ga 4s": 0.001, "Ga 4p": 0.021, "C 2p": 0.055}}, "ground_state": {"method": "r²SCAN", "program": "our DFT code", "energy_above_hull_meV_per_atom": 41, "magnetic_order": "none"}, "notes_on_the_results": {"notes": ["Part of Sc 3d lies far down, among the s bands, which pull its lower mark down to −6.5 eV, so that isn't given as a value.", "Part of Zr 4d lies far down, among the s bands, which pull its lower mark down to −6.4 eV, so that isn't given as a value.", "Within 1.5 eV of the Fermi level the density of states, per eV and atom and averaged over about 0.1 eV, is highest (2.00) at the upper end of that range. Within 1.5 eV of the Fermi level it is lowest (0.12) at −0.75 eV."]}, "run_times": {"this_property": ["Our DFT code, r²SCAN single point with density of states (5 atoms, 8×8×8 k-mesh, 15×15×15 k-mesh for the density of states): 17 s on 4 vCPUs (AMD EPYC)."]}}